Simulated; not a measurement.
{"formula": "RbCaMnBr5", "space_group": "C2/c", "property": "band gap", "method": {"name": "HSE06, without phonons or spin–orbit coupling", "program": "dft"}, "notes": ["Whether the gap is direct is judged in the zone of the magnetic cell, which is twice as large as the crystal's primitive cell and folds its bands.", "Excitations within a partly filled d shell can absorb light far below this gap.", "The remaining notes are on the crystal's structure and ground state.", "r²SCAN+U+rVV10 can choose the wrong magnetic order, or give one to a crystal that really has none."], "caution": "The crystal's structure or ground state is in some doubt; see the notes after the results.", "structure": {"cell": {"a": 9.366, "b": 12.659, "c": 10.177, "beta": 112.15}, "sites": [["Rb", "4e", 0, 0.3501, 0.25], ["Ca", "4a", 0, 0, 0], ["Mn", "4e", 0, 0.6838, 0.25], ["Br", "4e", 0, 0.0868, 0.25], ["Br", "8f", 0.1216, 0.2075, 0.6142], ["Br", "8f", 0.1821, 0.4303, 0.9465]], "relaxed_in": "r²SCAN+U+rVV10 (U = 1.7 eV on Mn)", "starting_structure": "a calculated one from the Alexandria database"}, "values": {"band_gap_eV": 5.22, "gap_type": "direct", "least_direct_gap_eV": 5.22, "sizes_of_the_largest_moments_within_atomic_spheres_μB": {"Mn": 4.44}}, "ground_state": {"method": "r²SCAN+U+rVV10", "program": "dft", "energy_above_hull_meV_per_atom": 54, "band_gap_eV": 4.55, "magnetic_order": "antiferromagnetic", "kind_of_order_is_decided_in_this_method": false}, "notes_on_the_results": {"notes": ["The remaining notes are on the crystal's structure and ground state.", "The magnetic order is undecided, since the lowest states are too close to rank with confidence.", "The gap depends on the order: in r²SCAN+U+rVV10 and on the same k-points, another state, with a net moment of 5.0 μB per formula unit, has a gap that is 0.26 eV narrower."], "on_the_method": {"known_error": "We have no test on such salts of divalent manganese, and in our tests on ten ionic halides without moments, to which it gave 4 to 6 eV, HSE06 was 1.1 to 2.6 eV narrower than the measured band gap."}}, "run_times": {"this_property": ["HSE06 single point with band energies (32 atoms, 6 k-points, bands at 6 k-points, spin-polarised): 2.2 min on 32 vCPUs (Intel Xeon)."]}}